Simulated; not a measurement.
{"formula": "LaMnO3", "space_group": "C2/c", "property": "Bader charges", "method": {"name": "r²SCAN+U (U = 1.7 eV on Mn), with Bader's analysis of the density", "program": "our DFT code", "known_error": "In our tests on over 100 crystals, our DFT code's and VASP's mean charges of an element differed by 0.01 e in the median, and by about 0.3 e at most, in perchlorates, where our DFT code's match a calculation with all the electrons."}, "notes": ["A Bader charge is not an oxidation state: in a salt it's usually smaller, and in an alloy it also counts how the atoms share the space.", "Our own script averages the atoms' charges, and gives any maximum of the density on a bond between two like atoms of a non-metal or metalloid to those atoms.", "Electrons between the atoms, as in an electride, count as an atom's unless the density has a maximum there.", "The remaining notes are on the crystal's structure and ground state.", "r²SCAN+U can choose the wrong magnetic order, or give one to a crystal that really has none."], "caution": "The crystal's structure or ground state is in some doubt; see the notes after the results.", "structure": {"cell": {"a": 9.54, "b": 5.587, "c": 5.522, "beta": 124.76}, "sites": [["La", "4e", 0, 0.2429, 0.25], ["Mn", "4c", 0.25, 0.25, 0], ["O", "4e", 0, 0.6721, 0.25], ["O", "8f", 0.2073, -0.0017, 0.1969]], "relaxed_in": "r²SCAN+U (U = 1.7 eV on Mn)", "starting_structure": "a calculated one from the Alexandria database"}, "values": {"mean_charges_e": {"La": 2.15, "Mn": 1.79, "O": -1.31}, "mean_basin_volumes_Å3": {"La": 17.6, "Mn": 7.4, "O": 11.8}}, "ground_state": {"method": "r²SCAN+U", "program": "our DFT code", "energy_above_hull_meV_per_atom": 0, "magnetic_order": "ferromagnetic", "kind_of_order_is_decided_in_this_method": false}, "notes_on_the_results": {"notes": ["The remaining notes are on the crystal's structure and ground state.", "The crystal comes out as a metal with its U, which suits insulators: a U favours moments, and an order of charges or orbitals that would open a gap can be missed."]}, "run_times": {"this_property": ["Our DFT code, r²SCAN+U single point with Bader charges (10 atoms, 9×9×9 k-mesh, spin-polarised): 40 s on 16 vCPUs (AMD EPYC)."]}}